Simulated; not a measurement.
{"formula": "HfRhAs", "space_group": "F-43m", "property": "second-order optical susceptibility", "method": {"name": "r²SCAN perturbation theory to third order, for the electrons at low frequency with the ions held", "program": "The DFT code, with our own scripts for the figures over directions", "known_error": "The error of these figures isn't known, since our tests against measurement counted no such run."}, "notes": ["The response has local fields but no excitons, and keeps r²SCAN's own gap, which is about 0.7 eV on its k-mesh, though a mesh can miss the band edges.", "A direction in square brackets is a lattice vector's.", "The values leave out spin–orbit coupling."], "values": {"powder_d_pm_per_V": null, "largest_d_with_pump_and_harmonic_polarised_alike_pm_per_V": null}, "structure": {"cell": {"a": 6.045}, "sites": [["Hf", "4a", 0, 0, 0], ["Rh", "4c", 0.25, 0.25, 0.25], ["As", "4b", 0.5, 0.5, 0.5]], "relaxed_in": "r²SCAN", "starting_structure": "a calculated one from the Alexandria database"}, "ground_state": {"method": "r²SCAN", "program": "dft", "energy_above_hull_meV_per_atom": 0, "magnetic_order": "none"}, "notes_on_the_results": {"notes": ["This run failed a check, so its figures are only in these notes, as calculated, and aren't given as values. In r²SCAN the least direct gap is only 0.70 eV, just under our limit of 0.7 eV, below which a response of third order depends strongly on the gap, and may not be converged.", "d = χ⁽²⁾/2 in pm/V, with x, y and z along a, b and c: d₁₄ = −561, and symmetry gives the rest.", "Kurtz and Perry's root mean square over orientations, as for a powder, is 474 pm/V. With the pump and its harmonic polarised alike, d reaches 648 pm/V, along [111].", "The electrons' refractive index at low frequency is 3.989. Miller's ratio, the powder's d over the cube of the mean susceptibility of 14.9, is 0.143 pm/V. The run bounds its own numerical error at 0.48 pm/V in an entry of d.", "The remaining notes are on the crystal's structure and ground state.", "At its size, the gap in r²SCAN is typically 20 to 40% too narrow, by our tests, and can be under half the real one."]}, "run_times": {"this_property": ["r²SCAN DFPT Raman tensors and χ⁽²⁾ with their ground state (3 atoms, 6×6×6 k-mesh, 13×13×13 k-mesh for the density and further k-points of its own for the field's response): 1.9 min on 16 vCPUs (Intel Xeon)."]}}